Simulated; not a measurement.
{"formula": "Li4SnVO6", "space_group": "C2", "property": "magnetic ordering temperature, exchange couplings and magnons", "method": {"name": "r²SCAN+U (U = 1 eV on V) fit to collinear orders' energies, with a classical Monte Carlo", "program": "The DFT code and UppASD 6.0.2", "known_error": "On oxides and fluorides with a U it was mostly too low, and came within a quarter of the measured ordering temperature for 7 of 9 in our first test but only 1 of 11 in a second, where it gave 0.1 to 2 times the measured one, and it was far too high for a ferromagnetic iodide."}, "notes": ["These values belong to the calculated collinear order, which may well not be the real one, and another order would have others.", "The couplings are from the energies of collinear orders, with the relaxed crystal held. 10 runs were made, in cells of up to 24 atoms. The k-meshes have 45 to 48 points.", "The model leaves out anisotropy, which can hold a collinear order against a small gain.", "The Curie–Weiss temperature is much rougher than an ordering temperature, and can have the wrong sign where couplings compete.", "A coupling's neighbours are the number of such pairs that an atom of its first site has, on average.", "With the same couplings, quantum spins S would have mean-field and Curie–Weiss temperatures (S + 1)/S times as large as these classical ones.", "With a U the couplings and magnons may still be too strong. Classical spins order too low, which can hide that in the temperature.", "The values leave out spin–orbit coupling.", "The remaining notes are on the crystal's structure and ground state.", "r²SCAN+U can choose the wrong magnetic order, or give one to a crystal that really has none.", "A U can give moments to a compound with one d electron that really has none, as it does the metal SrVO₃, and VO₂, whose ions really pair."], "caution": "Some of these results are doubtful; see the notes after them.", "structure": {"cell": {"a": 5.107, "b": 9.029, "c": 5.092, "beta": 108.53}, "sites": [["Li", "2a", 0, 0, 0], ["Li", "2a", 0, 0.3178, 0], ["Li", "2a", 0, 0.6686, 0], ["Li", "2b", 0, 0.1535, 0.5], ["Sn", "2b", 0, 0.4944, 0.5], ["V", "2b", 0, 0.8221, 0.5], ["O", "4c", 0.2246, 0.6654, 0.735], ["O", "4c", 0.2307, 0.8322, 0.2761], ["O", "4c", 0.2451, 0.9792, 0.7352]], "relaxed_in": "r²SCAN+U (U = 1 eV on V)", "starting_structure": "a calculated one from the Open Quantum Materials Database"}, "values": {"curie_temperature_K": null, "mean_field_temperature_K": null, "curie_weiss_temperature_K": 11, "model_keeps_the_order": false, "magnon_bandwidth_meV": null, "mean_spins_with_what_they_induce_μB": {"V": 1.0}, "chief_couplings": [{"pair": "V–V", "distance_Å": 5.09, "neighbours": 2, "J_meV": 0.04}, {"pair": "V–V", "distance_Å": 5.11, "neighbours": 2, "J_meV": 0.06}, {"pair": "V–V", "distance_Å": 5.19, "neighbours": 4, "J_meV": 0.7}, {"pair": "V–V", "distance_Å": 5.96, "neighbours": 2, "J_meV": -0.14}, {"pair": "V–V", "distance_Å": 6.68, "neighbours": 4, "J_meV": 0.0}]}, "ground_state": {"method": "r²SCAN+U", "program": "dft", "energy_above_hull_meV_per_atom": 59, "magnetic_order": "ferromagnetic", "kind_of_order_is_decided_in_this_method": false}, "notes_on_the_results": {"notes": ["They are fitted to E = −Σ J e·e over pairs of unit vectors, so a positive J favours parallel spins. There are 5 couplings, out to 6.7 Å, which take in those of longer bonds. They have as many terms as there are energies, so nothing tests the fit. One of the orders lies 0.21 meV per spin below the calculated order.", "All of one atom's couplings add up to: V +2.72 meV.", "Cooled in UppASD, the model ends in another collinear order, 0.21 meV per spin below this order. That gain is 13.2% of the cooled state's energy. In that state the V–V pairs at 5.09 Å that are parallel in this order have a mean cosine of −1.00, and the V–V pairs at 5.96 Å that are parallel in this order have a mean cosine of −1.00.", "In a classical Monte Carlo (UppASD) the cooled state orders at 7.7 K, against 12 K in mean field. Since that state isn't the collinear order that was calculated, neither of its temperatures is given as a value.", "The remaining notes are on the crystal's structure and ground state.", "The magnetic order is undecided, since the lowest states are too close to rank with confidence.", "The gap depends on the order: in r²SCAN+U and on the same k-points, another state, with opposed spins and no net moment, has a gap that is 0.13 eV wider."]}, "run_times": {"this_property": ["r²SCAN+U single point, 6 runs (24 atoms, spin-polarised): from 11 s (45 k-points) to 17 s (48 k-points) on 4 vCPUs (AMD EPYC), summing to 88 s.", "r²SCAN+U single point, 4 runs (24 atoms, 48 k-points, spin-polarised): 9 to 21 s each on 16 vCPUs, summing to 58 s.", "UppASD, classical Heisenberg Monte Carlo temperature scan with the model's ground state (1 spin and 7 couplings per cell, supercells of some thousands of spins): 22 s on 16 vCPUs (AMD EPYC).", "Together these used 27 vCPU-minutes."]}}